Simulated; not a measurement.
{"material": "amorphous SiO₂/largely crystalline HfO₂ with an oxide layer of 75% B and 25% Zr", "family": "dipole layers between amorphous silica and largely crystalline hafnia", "design": {"dopant": "B", "codopant": "Zr", "share": 25}, "added_cations_1e14_per_cm2": {"B": 5.44, "Zr": 1.81}, "method": "Learned potentials made this structure. NEP89 quenched the two films, and PET-MAD relaxed them, and then, with every mass set to 25 u, melted the middle of the stack at 5000 K, held it at 3200 K for 4.5 ps, cooled it to 1400 K in 9 ps and then to 100 K, and relaxed it. r²SCAN at 500 eV (PAW, Γ point, dipole correction) then relaxed it for up to 12 steps, towards 0.12 eV/Å. Atoms tagged 0 stayed where the potentials put them, and those tagged 2 moved as one body. The undoped stacks' and crystalline oxides' values were calculated beforehand in the DFT code, with the same PAW files. A threshold shift is the vacuum step of a blank, which is the same stack with a layer of HfO₂, less this stack's.", "check_against_measurements": "This method missed its check: for six elements, differences between mean shifts were 0.32 V off, where 0.25 was allowed and predicting no change gives 0.44. That supports a large change's direction, and not its size. The other quantities are unchecked. No measured shift was compared for B. No measured shift was compared for Zr.", "limits": "There is no silicon channel, gate metal or fixed charge, and the layer was put at the interface by hand. The potentials have no explicit long-range electrostatics. PET-MAD's energies favour large dipoles more than r²SCAN's do, so it probably exaggerates differences between layers. The slab's free faces can set its gap. The melt's height is fixed by an assumed volume for each oxide, which the added thickness mostly repeats.", "note": "This is one small glass. Its step scatters from glass to glass by 0.6 to 1.2 V, depending on the layer, so only the mean of many is a prediction. A state's shares are as the DFT code divides it among the atoms, and another division would give other shares.", "zero_of_the_shifts": "The blank only adds HfO₂ to HfO₂, which should shift nothing, yet its vacuum step lies 0.26 ± 0.05 V from that of the stack with no layer, for an unknown cause. So the zero of these shifts is unsure by about that much, and those from the blank were mostly more negative than the measured ones. This layer's mean shift is negative from the blank and positive from the stack with no layer, so the calculation doesn't show which way it moves a threshold.", "threshold_shift_of_all_cells_V": {"mean": -0.006, "standard_error": 0.083, "cells": 126, "mean_from_the_stack_with_no_layer": 0.252}, "r2SCAN": {"vacuum_step_hafnia_less_silica_eV": -1.699, "slab_gap_eV": 4.006, "highest_filled_state_shares": {"O": 0.95, "Si": 0.01, "Hf": 0.02, "B": 0.02, "Zr": 0.01}, "lowest_empty_state_shares": {"O": 0.39, "Si": 0.0, "Hf": 0.6, "B": 0.0, "Zr": 0.0}, "threshold_shift_V": 0.206, "largest_force_left_eV_per_angstrom": 0.206, "dopants": {"B": {"effective_coordination_number": 2.98, "oxygen_bond_angstrom": 1.377, "share_of_its_oxygens_on_Si": 0.18, "share_of_its_oxygens_on_Hf": 0.65}, "Zr": {"effective_coordination_number": 4.72, "oxygen_bond_angstrom": 2.051, "share_of_its_oxygens_on_Si": 0.11, "share_of_its_oxygens_on_Hf": 0.56}}, "Si_O_Si_bridges": 46, "oxygens_on_one_Si": 4, "O_O_bonds": 0}, "HSE06_on_that_structure": {"vacuum_step_hafnia_less_silica_eV": -1.827, "slab_gap_eV": 5.111}, "structure_from_the_learned_potentials": {"cell_angstrom": [10.5, 10.5, 29.0], "elements": "O Si Si O O Si Si O O Si O O Si O O O O O Si O O O O O O O O O Si O O Si O O O Si Si O O O Si O O O Si O O Si O O Si Si Si O Si O O O O Si O O Si Si Si O Si Si O O O O Hf Hf O Hf Hf O O O Hf Hf O O O O O O O O O O Hf O O O Hf Hf Hf O O O O O O Hf O Hf O O O O O O O O O Hf Hf Hf O O O Hf O O O Hf O O Hf Hf Hf O O Hf O O Hf O O Hf O Hf B B O B O O O B O O O O O Zr O B B O O O Zr", "tags": "100010111110100100110000101010101110111100001000010111000110101000100110121112112212122212122221121221112221121211222221211111121211212222111122111111111111111111111", "positions_angstrom": [[0.162, 10.432, 10.179], [2.773, 7.508, 6.16], [5.548, 6.995, 6.964], [3.584, 1.217, 7.905], [2.764, 1.553, 10.188], [3.217, 6.475, 8.67], [0.052, 4.764, 10.564], [2.857, 2.666, 12.378], [4.498, 9.997, 10.044], [4.932, 9.676, 11.628], [8.265, 2.525, 9.267], [2.497, 7.604, 7.759], [2.669, 1.123, 12.868], [8.548, 8.969, 6.002], [0.393, 4.509, 6.738], [1.092, 8.567, 11.929], [6.854, 7.806, 7.476], [10.115, 5.268, 9.101], [4.066, 0.953, 9.423], [4.976, 8.094, 12.008], [9.142, 8.653, 8.572], [6.147, 5.694, 6.202], [2.276, 0.732, 5.772], [8.913, 0.657, 7.539], [1.275, 3.71, 10.497], [10.33, 0.14, 5.394], [1.161, 0.578, 12.568], [8.212, 4.478, 7.445], [0.263, 9.998, 11.762], [4.796, 1.503, 5.622], [9.251, 4.073, 11.231], [2.027, 4.667, 6.692], [2.816, 6.82, 10.24], [4.999, 0.97, 18.704], [5.332, 1.915, 9.793], [0.05, 9.358, 8.992], [5.39, 3.54, 9.635], [3.812, 0.033, 12.458], [6.42, 10.213, 12.021], [6.48, 7.376, 19.583], [6.69, 4.342, 6.903], [7.545, 0.778, 5.278], [4.416, 7.71, 6.007], [2.776, 3.269, 6.282], [7.828, 0.272, 11.46], [5.593, 3.934, 8.045], [2.401, 5.958, 5.724], [9.656, 5.201, 7.554], [9.346, 6.672, 6.943], [7.923, 1.87, 11.766], [8.824, 0.057, 6.007], [2.704, 3.06, 10.812], [1.359, 7.36, 10.822], [0.716, 7.993, 9.521], [1.202, 10.078, 6.1], [2.55, 5.073, 8.18], [4.798, 6.534, 8.324], [0.561, 6.063, 11.392], [3.94, 3.986, 10.246], [6.364, 1.635, 6.035], [6.633, 4.003, 10.575], [6.475, 1.238, 7.618], [8.016, 3.143, 10.766], [3.366, 1.736, 6.389], [7.773, 1.135, 8.601], [0.888, 9.844, 7.69], [5.524, 7.069, 13.193], [8.456, 7.984, 7.267], [6.737, 3.186, 5.79], [5.271, 5.473, 12.897], [7.692, 0.088, 9.835], [1.851, 8.677, 5.506], [2.723, 5.458, 18.113], [4.584, 2.2, 23.296], [0.948, 6.873, 17.764], [8.135, 3.299, 19.737], [1.08, 8.383, 19.502], [2.833, 1.052, 23.72], [3.542, 3.915, 17.11], [7.167, 1.689, 19.125], [2.831, 10.118, 22.193], [6.337, 10.116, 22.191], [0.877, 4.38, 17.975], [4.584, 3.453, 21.714], [2.884, 1.343, 14.477], [6.336, 8.743, 23.661], [9.834, 8.742, 23.672], [8.095, 8.705, 21.709], [9.401, 1.075, 17.722], [2.832, 6.304, 23.721], [2.412, 9.607, 15.196], [4.584, 0.728, 21.905], [9.832, 4.862, 22.197], [8.084, 5.981, 21.901], [6.335, 1.051, 23.719], [2.828, 9.682, 20.08], [8.012, 8.592, 19.498], [4.584, 7.451, 23.293], [4.785, 2.784, 16.135], [1.076, 8.705, 21.709], [8.086, 3.455, 21.712], [9.792, 10.092, 19.724], [9.823, 4.656, 20.077], [4.523, 8.956, 17.99], [1.083, 0.732, 21.904], [2.83, 4.864, 22.199], [4.582, 5.978, 21.906], [1.109, 3.23, 19.613], [6.692, 4.659, 19.87], [6.335, 3.493, 23.667], [3.866, 0.617, 16.396], [8.086, 0.732, 21.901], [1.543, 9.398, 17.776], [2.597, 7.149, 19.65], [1.083, 3.454, 21.717], [2.83, 8.744, 23.661], [6.334, 6.303, 23.72], [8.086, 2.198, 23.295], [6.334, 4.865, 22.196], [6.382, 5.557, 17.993], [4.585, 8.703, 21.709], [3.135, 6.775, 16.295], [2.6, 4.531, 19.976], [3.136, 0.201, 18.391], [6.402, 10.122, 20.103], [8.121, 6.638, 17.484], [9.872, 1.977, 19.841], [8.085, 7.451, 23.292], [4.583, 6.067, 18.699], [9.83, 3.491, 23.671], [8.043, 2.312, 16.785], [5.978, 9.885, 16.792], [1.08, 7.452, 23.294], [2.045, 1.706, 18.854], [9.831, 6.299, 23.721], [9.834, 10.113, 22.195], [9.834, 1.048, 23.722], [1.081, 5.979, 21.906], [4.505, 7.896, 19.673], [7.178, 4.202, 13.592], [6.41, 1.275, 16.193], [9.811, 5.715, 18.297], [2.834, 3.493, 23.672], [1.083, 2.198, 23.299], [8.153, 4.207, 14.568], [9.693, 0.844, 19.034], [8.646, 3.984, 17.901], [5.827, 4.44, 13.627], [6.331, 3.699, 17.039], [9.73, 7.423, 19.564], [7.095, 7.217, 13.529], [3.017, 0.291, 15.333], [5.568, 6.356, 16.25], [6.783, 8.841, 15.463], [10.106, 7.94, 15.409], [7.537, 9.561, 17.89], [4.464, 7.388, 14.427], [1.416, 8.13, 16.131], [8.611, 5.375, 15.073], [6.171, 0.774, 19.348], [4.414, 6.818, 15.673], [8.623, 3.012, 15.088], [5.038, 3.634, 14.415], [9.15, 10.03, 12.137], [8.123, 7.329, 15.27]]}, "structure_after_r2SCAN": {"cell_angstrom": [10.5, 10.5, 29.0], "elements": "O Si Si O O Si Si O O Si O O Si O O O O O Si O O O O O O O O O Si O O Si O O O Si Si O O O Si O O O Si O O Si O O Si Si Si O Si O O O O Si O O Si Si Si O Si Si O O O O Hf Hf O Hf Hf O O O Hf Hf O O O O O O O O O O Hf O O O Hf Hf Hf O O O O O O Hf O Hf O O O O O O O O O Hf Hf Hf O O O Hf O O O Hf O O Hf Hf Hf O O Hf O O Hf O O Hf O Hf B B O B O O O B O O O O O Zr O B B O O O Zr", "tags": "100010111110100100110000101010101110111100001000010111000110101000100110121112112212122212122221121221112221121211222221211111121211212222111122111111111111111111111", "positions_angstrom": [[0.144, 10.47, 10.146], [2.773, 7.508, 6.16], [5.548, 6.995, 6.964], [3.584, 1.217, 7.905], [2.724, 1.737, 10.173], [3.217, 6.475, 8.67], [0.02, 4.847, 10.589], [2.759, 2.886, 12.406], [4.339, 10.128, 10.178], [4.777, 9.926, 11.769], [8.276, 2.524, 9.267], [2.497, 7.604, 7.759], [2.547, 1.371, 12.956], [8.548, 8.969, 6.002], [0.393, 4.509, 6.738], [1.087, 8.666, 11.911], [6.854, 7.806, 7.476], [10.115, 5.268, 9.101], [4.002, 1.055, 9.452], [4.485, 8.427, 12.304], [9.142, 8.653, 8.572], [6.147, 5.694, 6.202], [2.276, 0.732, 5.772], [8.913, 0.657, 7.539], [1.276, 3.857, 10.494], [10.33, 0.14, 5.394], [1.116, 0.705, 12.526], [8.212, 4.478, 7.445], [0.243, 10.087, 11.737], [4.796, 1.503, 5.622], [9.235, 4.107, 11.244], [2.027, 4.667, 6.692], [2.799, 6.828, 10.242], [4.144, 1.781, 19.117], [5.303, 1.975, 9.804], [0.05, 9.358, 8.992], [5.393, 3.595, 9.643], [3.827, 0.443, 12.612], [6.358, 10.245, 12.037], [5.632, 8.199, 20.157], [6.69, 4.342, 6.903], [7.545, 0.778, 5.278], [4.416, 7.71, 6.007], [2.776, 3.269, 6.282], [7.767, 0.312, 11.466], [5.593, 3.934, 8.045], [2.401, 5.958, 5.724], [9.656, 5.201, 7.554], [9.346, 6.672, 6.943], [7.862, 1.916, 11.763], [8.824, 0.057, 6.007], [2.696, 3.224, 10.824], [1.362, 7.416, 10.84], [0.727, 8.013, 9.522], [1.202, 10.078, 6.1], [2.55, 5.073, 8.18], [4.798, 6.534, 8.324], [0.495, 6.161, 11.415], [3.974, 4.101, 10.276], [6.364, 1.635, 6.035], [6.654, 4.056, 10.555], [6.475, 1.238, 7.618], [8.016, 3.172, 10.746], [3.366, 1.736, 6.389], [7.773, 1.135, 8.601], [0.888, 9.844, 7.69], [4.809, 7.539, 13.637], [8.456, 7.984, 7.267], [6.737, 3.186, 5.79], [4.529, 5.954, 13.362], [7.648, 0.106, 9.844], [1.851, 8.677, 5.506], [1.906, 6.24, 18.628], [3.745, 3.02, 23.801], [0.151, 7.619, 18.294], [7.292, 4.085, 20.249], [0.255, 9.153, 20.024], [1.994, 1.872, 24.226], [2.766, 4.705, 17.666], [6.32, 2.478, 19.612], [1.992, 10.938, 22.698], [5.497, 10.936, 22.696], [0.052, 5.135, 18.477], [3.744, 4.273, 22.22], [2.556, 1.652, 14.553], [5.497, 9.563, 24.166], [8.995, 9.562, 24.178], [7.256, 9.525, 22.215], [8.602, 1.812, 18.293], [1.992, 7.124, 24.227], [1.546, 10.311, 15.684], [3.745, 1.548, 22.411], [8.992, 5.682, 22.702], [7.244, 6.801, 22.407], [5.496, 1.871, 24.224], [2.007, 10.485, 20.565], [7.184, 9.363, 20.032], [3.744, 8.271, 23.798], [3.969, 3.476, 16.745], [0.236, 9.525, 22.215], [7.247, 4.275, 22.218], [8.957, 10.881, 20.304], [8.978, 5.463, 20.576], [3.667, 9.755, 18.46], [0.244, 1.552, 22.409], [1.991, 5.684, 22.705], [3.743, 6.798, 22.412], [0.269, 4.023, 20.128], [5.84, 5.435, 20.368], [5.496, 4.313, 24.173], [2.849, 1.481, 16.83], [7.247, 1.552, 22.406], [0.694, 10.151, 18.287], [1.778, 7.947, 20.195], [0.243, 4.273, 22.222], [1.99, 9.564, 24.166], [5.494, 7.123, 24.225], [7.247, 3.018, 23.8], [5.494, 5.685, 22.702], [5.497, 6.277, 18.481], [3.746, 9.523, 22.215], [2.309, 7.511, 16.717], [1.765, 5.318, 20.477], [2.249, 0.985, 18.84], [5.506, 10.945, 20.588], [7.233, 7.354, 18.011], [9.029, 2.766, 20.399], [7.246, 8.271, 23.798], [3.749, 6.911, 19.191], [8.99, 4.31, 24.176], [7.231, 2.999, 17.345], [5.19, 10.576, 17.293], [0.241, 8.272, 23.799], [1.201, 2.486, 19.395], [8.991, 7.119, 24.227], [8.995, 10.933, 22.7], [8.994, 1.868, 24.227], [0.242, 6.799, 22.411], [3.669, 8.735, 20.183], [6.391, 4.758, 14.216], [5.585, 1.966, 16.713], [8.979, 6.466, 18.777], [1.994, 4.313, 24.177], [0.244, 3.018, 23.804], [7.375, 4.824, 15.174], [8.876, 1.621, 19.609], [7.85, 4.702, 18.42], [5.042, 4.98, 14.187], [5.538, 4.397, 17.586], [8.892, 8.204, 20.031], [6.339, 7.743, 14.09], [2.271, 0.94, 15.667], [4.706, 7.011, 16.712], [5.947, 9.474, 15.986], [9.264, 8.598, 15.963], [6.734, 10.311, 18.4], [3.673, 7.938, 14.786], [0.589, 8.849, 16.641], [7.791, 6.002, 15.697], [5.296, 1.582, 19.809], [3.579, 7.472, 16.078], [7.898, 3.64, 15.668], [4.209, 4.25, 14.999], [9.124, 10.105, 12.119], [7.301, 7.963, 15.827]]}, "run_times": ["melt and quench of 2 cells with the learned potential PET-MAD, 64 runs (165 atoms): 2,003 to 8,393 s each on 4 vCPUs (AMD EPYC, Intel Xeon).", "r²SCAN relaxation, 128 runs (165 atoms): 113 to 844 s each on 16 vCPUs (AMD EPYC, Intel Xeon).", "HSE06 single point, 4 runs (165 atoms): 447 to 680 s each on 16 vCPUs (AMD EPYC, Intel Xeon)."]}